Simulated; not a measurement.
{"formula": "CuInSiTe4", "space_group": "I-4", "property": "refractive index and optical absorption", "method": {"name": "r²SCAN+rVV10 by independent particles, moved to HSE06's gap, without excitons, local fields, phonons or spin–orbit coupling", "program": "dft", "known_error": "In our tests on 54 crystals with direct gaps over 1.2 eV, it missed the refractive index measured below the gap by 3% on average, while Abbe numbers were about a quarter too high, and absorption near the edge was often only half the measured."}, "notes": ["If p, d or f levels of Te form a band edge, spin–orbit coupling mixes them, which can shrink the spread between polarisations.", "The onsets share the error of HSE06's gap. In our tests on 80 compounds of Cu or Ag, HSE06 missed the measured gap by 0.35 eV on average, and was usually too narrow.", "The remaining notes are on the crystal's structure and ground state.", "r²SCAN+rVV10 puts Cu's and Ag's filled d levels too high, so such a compound's gap is typically 0.6 to 1.1 eV too narrow, and can close.", "With spin–orbit coupling a gap in r²SCAN+rVV10 is usually too narrow, so it needn't be nearer the real one than the gap without."], "caution": "Some of these results are doubtful; see the notes after them.", "values": {"refractive_index_at_long_wavelengths": 3.05, "electronic_permittivity": 9.3, "refractive_index_at_589_nm": 3.83, "refractive_index_at_589_nm_by_polarisation": {"across c": 3.79, "along c": 3.92}, "birefringence_at_long_wavelengths": 0.057, "birefringence_at_589_nm": 0.131, "abbe_number": null, "onset_of_direct_absorption_at_1_per_μm_eV": 1.93, "onset_above_band_gap_eV": 0.19, "onset_of_direct_absorption_at_10_per_μm_eV": 2.35, "direct_absorption_at_589_nm_per_μm": 3.6, "efficiency_of_an_ideal_solar_cell_0.5_μm_thick_by_direct_absorption_percent": 21.0}, "structure": {"cell": {"a": 6.192, "c": 11.266}, "sites": [["Cu", "2a", 0, 0, 0], ["In", "2b", 0, 0, 0.5], ["Si", "2c", 0, 0.5, 0.25], ["Te", "8g", 0.2335, 0.2324, 0.1383]], "relaxed_in": "r²SCAN+rVV10", "starting_structure": "a calculated one, made by putting other elements into a structure from the Materials Project or the Crystallography Open Database and relaxing it with the learned potential PET-OMat"}, "ground_state": {"method": "r²SCAN+rVV10", "program": "dft", "energy_above_hull_meV_per_atom": 18, "magnetic_order": "none"}, "notes_on_the_results": {"notes": ["Every transition is moved up by 0.51 eV, which makes the least direct gap 1.90 eV, as in HSE06. The band gap in HSE06 is 1.75 eV, and without phonons nothing is absorbed between the two.", "The transition across r²SCAN+rVV10's least direct gap, at Γ, is allowed: its Kane energy 2|p|²/m is 4.28 eV, as a mean over polarisations (6.4 across c and 0.00 along c). That is summed over the 2 transitions within about 0.03 eV of the lowest.", "Some polarisation reaches 1 per μm at 1.92 eV, and at 2.04 eV all of them do, a spread of 0.12 eV. By axis, it is first reached at 1.92 eV across c and 2.04 eV along c.", "Up to 9 eV, the mean ε₂, smoothed, has peaks of 11 at 2.6 eV and 13 at 4.8 eV.", "Light of 589 nm lies above the direct gap, so the index there is the real part of a complex one, which we haven't tested and which can change fast with the wavelength. The mean index rises by 0.5102 from 656 to 486 nm, for an Abbe number of 5.6, which doesn't count, since the crystal absorbs at or near those wavelengths.", "Sunlight (AM1.5G) offers 21.2 mA/cm² above the band gap of 1.75 eV, of which a film 500 nm thick on a mirror, with no reflection at its front, absorbs 15.8 by direct transitions. With only the radiative loss of a perfect absorber with that gap, a film's efficiency would be 21.0%.", "Spin–orbit coupling, which is left out, narrows the least direct gap by 0.29 eV, and may move the onsets by as much. The absorption at 589 nm could then be much stronger."]}, "run_times": {"this_property": ["HSE06 single point with band energies (7 atoms, 75 k-points, bands at 9 k-points): 37 s on 16 vCPUs (AMD EPYC).", "r²SCAN+rVV10 single point with independent-particle optics, 2 runs (7 atoms, 75 k-points): 41 s (1 k-point for the optics, 12 empty bands) and 2.5 min (39 empty bands) on 4 vCPUs (AMD EPYC).", "Together these used 23 vCPU-minutes."]}}